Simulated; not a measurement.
{"formula": "La2Ni5C3", "space_group": "P4/mbm", "property": "surface energy and work function", "of": {"face": "(1 1 0)", "terminations": ["C, with La2C2 at 0.68 Å beneath it as cut", "2 Ni, with La at 0.66 Å beneath it as cut"]}, "method": {"name": "r²SCAN on a slab", "program": "dft", "known_error": "In our r²SCAN tests, work functions were 0.2 eV too low on average and up to 0.7 (37 faces of 16 crystals), and five elements' mean surface energies within 21% of measurement; compounds' are untested."}, "notes": ["The slab has no spin, so any moment that Ni would take up at the face is left out.", "The surface stress is rough: in our test on one face of a metal, it went from 0.8 to 1.9 N/m with the mesh and the thickness.", "The slab's two sides differ, so its energy and stress are their means, and any pair of numbers is in the order of the terminations.", "The slab is bare and stoichiometric. A learned potential (PET-OMat) chose its cut and starting positions, from which r²SCAN relaxed it, with its middle held. A reconstruction may have been missed, and no other thickness was tried."], "values": {"mean_surface_energy_J_per_m2": 1.95, "work_function_eV": [2.68, 3.87], "mean_tensile_surface_stress_averaged_over_directions_N_per_m": 1.9, "outer_atoms_move_out_from_slab_middle_A": [{"C": -0.07}, {"Ni": -0.12}]}, "structure": {"cell": {"a": 8.266, "c": 4.032}, "sites": [["La", "4g", 0.1627, 0.6627, 0], ["Ni", "2a", 0, 0, 0], ["Ni", "8j", 0.0749, 0.2127, 0.5], ["C", "2b", 0, 0, 0.5], ["C", "4h", 0.4419, 0.9419, 0.5]], "relaxed_in": "r²SCAN", "starting_structure": "a measured one from the Crystallography Open Database", "slab": {"atoms": 40, "thickness_A": 11.7, "surface_cell": {"a": 4.03, "b": 11.69, "gamma": 90.0}}}, "ground_state": {"method": "r²SCAN", "program": "dft", "energy_above_hull_meV_per_atom": 0, "magnetic_order": "none"}, "notes_on_the_results": {"notes": ["The cut breaks 21.2 La–Ni (2.99 to 3.10 Å), 8.5 La–C (2.85 Å), 8.5 Ni–C (1.90 Å), 4.2 Ni–Ni (2.48 Å) and 2.1 La–La (3.80 Å) bonds per nm², for the two new faces together.", "Another cut of this face gives 2.03 J/m², as the mean of its two sides."]}, "run_times": {"this_property": ["The learned potential PET-OMat, first guess at the structure, which DFT may not use (20 atoms): 10 s on 4 vCPUs (AMD EPYC).", "The learned potential PET-OMat, screening and relaxations of candidate slabs, 3 runs (at most 112 atoms): from 2.1 min (1 face) to 7.2 min (11 faces) on 16 vCPUs (AMD EPYC), summing to 13 min.", "r²SCAN relaxation in a fixed cell, 5 runs (cell with vacuum): from 62 s (60 atoms, 25 k-points, 6 steps) to 3.0 min (60 atoms, 25 k-points, 7 steps) on 16 vCPUs (AMD EPYC), summing to 7.8 min.", "r²SCAN single point, 8 runs: from 22 s (20 atoms, 833 k-points) to 2.3 min (60 atoms, 49 k-points, cell with vacuum) on 16 vCPUs (AMD EPYC), summing to 8.3 min.", "Together these used 7.7 vCPU-hours.", "These runs were for 5 cuts of its faces together."]}}